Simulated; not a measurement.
{"formula": "NbMnIr6", "space_group": "P-6m2", "property": "magnetocrystalline anisotropy and orbital moments", "method": {"name": "r²SCAN with spin–orbit coupling, in the projected form, by second variation, summed by tetrahedra", "program": "dft", "known_error": "On 20 ferromagnetic metals in our tests, given their measured structures and orders, it had the measured easy direction for 16 and the anisotropy constant within a factor of two for 10, but another order can reverse its sign. r²SCAN has no unique form for spins that can tilt. On 60 random magnets with small cells, in the DFT code but with smearing, older PAW data and coarser k-meshes, the spin–orbit part in its multicollinear form, which we trust less, differed from the projected form's by a median of 21%, and had the other sign for 6. In the projected form, second variation came within 10% of self-consistent runs for 56 of the 58 of those that had both."}, "notes": ["With so heavy an element, second variation can be a third off a self-consistent result.", "The anisotropy is for 0 K, and includes the dipolar energy. We haven't tested the orbital moments against measurements.", "An element's sites are numbered as they come in the structure.", "The remaining notes are on the crystal's structure and ground state.", "r²SCAN can give a metal moments that are too large, or that the real one lacks, and can choose the wrong order."], "caution": "The crystal's structure or ground state is in some doubt; see the notes after the results.", "values": {"anisotropy_constant_MJ_per_m3": 1.64, "anisotropy_energy_meV_per_magnetic_atom": 1.2, "easy_axis": "[120]", "hard_axis": "c", "direction_is_clear_of_the_k_point_error": true, "orbital_moments_μB": {"spins along [120]": {"Nb": 0.001, "Mn": 0.079, "Ir1": 0.044, "Ir2": 0.032}, "spins along a": {"Nb": 0.003, "Mn": 0.077, "Ir1": 0.05, "Ir2": 0.002}}}, "structure": {"cell": {"a": 5.508, "c": 4.398}, "sites": [["Nb", "1a", 0, 0, 0], ["Mn", "1d", "1/3", "2/3", 0.5], ["Ir", "3j", 0.4978, 0.5022, 0], ["Ir", "3k", 0.8297, 0.1703, 0.5]], "relaxed_in": "r²SCAN", "starting_structure": "a calculated one from the Open Quantum Materials Database"}, "ground_state": {"method": "r²SCAN", "program": "dft", "energy_above_hull_meV_per_atom": 47, "magnetic_order": "antiferromagnetic"}, "notes_on_the_results": {"notes": ["In the calculated order, spins are parallel out to 4.40 Å, and opposed in 2/3 of the Mn–Mn pairs at 5.51 Å and in 2/3 at 7.05 Å. The real crystal's pattern can be another.", "Spin–orbit coupling is added to the collinear state by second variation. In r²SCAN the spin moments within atomic spheres are Mn ±3.52, Ir1 ±0.08 μB.", "The easiest direction is [120]. Spins along a cost 1.18 meV per magnetic atom more, and along c, the hardest, 3.16. The barrier between the first two is K = 1.64 MJ/m³, to within about 0.09 from the k-points and how they are summed. The order has less symmetry than the crystal, and this is for the domain whose spins are reversed by the shortest step along [110] and kept by that along a.", "In meV per magnetic atom, the energy along a less that along [120] is made of +1.31 from spin–orbit coupling in second variation with smearing, −0.10 from removing the smearing and −0.02 from the dipolar fields between the atoms (without a sample's shape). Half the change in each element's spin–orbit energy is Nb +0.05, Mn −0.08, Ir +0.75. That splits what two elements cause together equally between them, and would add up to the first part if second order were exact. Here the shares add up to +0.72, which is far from it, so they are at best a rough guide to which element causes the anisotropy.", "Orbital moments are means over a site's atoms, projected on orthogonalised (Löwdin) atomic orbitals, in second variation, and positive where parallel to the atom's spin.", "The dipolar part is summed over the spin density of the run without spin–orbit coupling. It leaves out each atom's field on itself, taking an atom to be all the points that lie nearest to it. With touching spheres as the atoms, it would be −0.03 meV per magnetic atom, in place of −0.02.", "In its projected form, r²SCAN sees the spin density only along the direction that is being tested, so a tilt of the spins away from that direction has no exchange field.", "The finest k-mesh has 5,832 points. The directions' energies are summed on it by tetrahedra, which have no smearing but converge more slowly with the k-mesh. The density, the spin and orbital moments and the elements' shares have a Gaussian smearing of 0.1 eV. The PAW data and the cutoff, of 627 eV, are the defaults of the DFT code.", "The remaining notes are on the crystal's structure and ground state.", "A non-collinear magnetic order, of which none was calculated, is likely to be lower."]}, "run_times": {"this_property": ["r²SCAN single point (16 atoms, 216 k-points, spin-polarised): 24 s on 16 vCPUs (Intel Xeon).", "NumPy and SciPy, dipolar sum over the spin density: 3 s on 16 vCPUs (Intel Xeon).", "r²SCAN single point with force-theorem magnetic anisotropy, continued from the converged state, 2 runs (16 atoms, 216 k-points, spin-polarised): 7.9 min (1,728-point k-mesh for the non-self-consistent bands) and 16 min (5,832-point k-mesh for the non-self-consistent bands) on 16 vCPUs (Intel Xeon).", "Together these used 6.5 vCPU-hours."]}}